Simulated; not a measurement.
{"formula": "V5Mo2Cr", "space_group": "Pbam", "property": "orbital make-up of the electronic states", "method": {"name": "r²SCAN, with Löwdin's projections of the states", "program": "our DFT code", "known_error": "In our tests on 61 crystals, our DFT code and VASP agreed within 0.05 eV on a centre and 1 point on a share nine times in ten, but another choice of orbitals often changes a share by 10 to 60% of itself, and typically moves a centre by 0.1 eV, or by 0.3 for an early metal's d and 0.7 for a metal's p."}, "notes": ["Our DFT code projects the states on free atoms' orbitals, made orthogonal by Löwdin's method, and our own script averages over energy, so counts and shares are approximate.", "A shell's centre is the mean energy of the middle 80% of its filled states, over all its element's atoms, and its marks are the means around their 10% and 90% points. Its count includes its share of the bonds, so a formally empty shell has one too.", "Energies are from the Fermi level, and states are counted down to −17 eV. A shell may have gaps between its marks, so its centre is a mean and needn't be a level. Weight in a distant band can pull a mark far out, and the centre too.", "Densities of states are of both spins, and are converged to about 5%, except beside narrow peaks and in dips. Those at the Fermi level are averaged over about 0.1 eV, so beside a steep edge they take in its tail.", "The rest of the states lies in shells that aren't named, such as most elements' outer s, or in no orbital, as between the atoms. Most metals' empty p shells aren't projected on, so their neighbours' counts and shares take in part of that weight.", "The remaining notes are on the crystal's structure and ground state.", "r²SCAN puts the magnetic metals Cr, Fe and Co too low in energy beside many of their compounds, so one that has been made can seem unstable, most of all where that element is among its competing phases."], "caution": "The crystal's structure or ground state is in some doubt; see the notes after the results.", "values": {"filled_shells": {"V 3d": {"electrons_per_atom": 3.9, "centre_eV": -1.64, "lower_mark_eV": -3.4, "upper_mark_eV": -0.4}, "Mo 4d": {"electrons_per_atom": 5.5, "centre_eV": -2.33, "lower_mark_eV": -3.8, "upper_mark_eV": -0.8}, "Cr 3d": {"electrons_per_atom": 5.2, "centre_eV": -1.62, "lower_mark_eV": -3.2, "upper_mark_eV": -0.5}}, "states_at_the_fermi_level_per_eV_per_atom": 0.72, "mean_states_per_eV_per_atom_in_ranges_from_the_fermi_level": {"−1.5 to 0 eV": 1.41, "−0.3 to 0 eV": 0.96, "0 to 0.3 eV": 0.62, "0 to 1.5 eV": 0.85}, "shares_at_the_fermi_level_percent": {"V 3d": 62, "Mo 4d": 13, "Cr 3d": 11, "the rest": 15}, "states_at_the_fermi_level_per_eV_per_atom_of_its_element": {"V 3d": 0.71, "Mo 4d": 0.37, "Cr 3d": 0.61}}, "structure": {"cell": {"a": 5.032, "b": 10.001, "c": 4.366}, "sites": [["V", "2a", 0, 0, 0], ["V", "4g", 0.14, 0.2539, 0], ["V", "4h", 0.1646, 0.6122, 0.5], ["Mo", "4h", 0.1689, 0.8702, 0.5], ["Cr", "2c", 0, 0.5, 0]], "relaxed_in": "r²SCAN", "starting_structure": "a calculated one from the Alexandria database"}, "ground_state": {"method": "r²SCAN", "program": "our DFT code", "energy_above_hull_meV_per_atom": 97, "magnetic_order": "antiferromagnetic", "kind_of_order_is_decided_in_this_method": false}, "notes_on_the_results": {"notes": ["Within 1.5 eV of the Fermi level the density of states, per eV and atom and averaged over about 0.1 eV, is highest (1.62) at −1.05 eV. Within 1.5 eV of the Fermi level it is lowest (0.60) at +0.20 eV.", "The remaining notes are on the crystal's structure and ground state.", "The magnetic order is undecided, since the lowest states are too close to rank with confidence. Only some starts reach its moments, and DFT often gives such a metal moments that the real one lacks, so this one's may not be real."]}, "run_times": {"this_property": ["Our DFT code, r²SCAN single point with density of states (32 atoms, 112 k-points, 728-point k-mesh for the density of states, spin-polarised): 6.6 min on 16 vCPUs (Intel Xeon)."]}}